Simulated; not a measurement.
{"fragment": "Zr(CH3)2", "formula": "ZrC2H6", "face": "D0₂₃-ZrAl₃(110)", "about": "Part of a network of reactions for the thermal atomic layer deposition of ZrAl3 on itself. The slab was cut from the crystal at rev-vdW-DF2's lattice (a = 4.007, c = 17.296 Å), and is 8.6 Å thick, with its lowest 57% of atoms held and Al outermost. In rev-vdW-DF2 it had the lowest surface energy of 26 endings of 5 low-index faces that aren't polar, each in its smallest cell, at chemical potentials midway between those of the film's equilibria with its two neighbouring solids. In rev-vdW-DF2's tests of this slab with Cl, CO and an adatom, a finer k-mesh than the energies' moved an energy of adsorption by up to 0.03 eV (1.9%), a wider cell (where the site was the same) by 0.01 eV (0.7%), and more held layers by 0.05 eV (3.6%), where the percentages are of those energies' mean size. The film is taken to be this form of the crystal, though it may grow in another, or be amorphous.", "method": "Plane-wave PAW DFT. rev-vdW-DF2 made the structures and vibrations, from starts that learned potentials proposed, and r²SCAN+rVV10, optB88-vdW and RPBE are single points on those structures. optB88-vdW is close kin to rev-vdW-DF2, so their agreement shows little, and RPBE has no dispersion, so it binds large fragments too weakly. A star marks what is adsorbed. Each fragment is alone in its cell on a clean face, where a film that grows is crowded and rough. Energies are electronic, with no zero-point energy unless they say so. The slab is Al66Zr18, with its lowest 48 atoms held, in a cell of 1.47 nm² by 25 Å, with a dipole correction. Its k-mesh is 2×2 shifted for structures and 3×3 shifted for energies, which are extrapolated from a Gaussian smearing of 0.2 eV. Each energy had a search for lower electronic states. rev-vdW-DF2's also tested for a magnet, and the other methods have spin only where it found one. Free molecules and solids were relaxed in rev-vdW-DF2 too, in cells and meshes of their own, and each method has one cutoff for them and the slab. Atoms count as bonded within 1.22 times the sum of their covalent radii plus 0.1 Å, and hollows of different stacking aren't told apart. Wavenumbers are with the slab held still, so by the reduced mass the stretch of a bond to one of its atoms is too low, by up to about half where that atom is much the lighter.", "search": "The learned potential PET-MAD relaxed 112 starts, which were made by docking it at random sites. It then tried 64 changes to the lowest. Another learned potential relaxed 144 more starts. DFT relaxed 4 of the proposed structures.", "known_errors": ["Against 9 binding energies of H, O and small molecules on Ru, Rh and Ir, derived from measurements, the mean absolute error was 0.33 eV (29% of the mean size) in rev-vdW-DF2, 0.49 (43%) in r²SCAN+rVV10, 0.33 (29%) in optB88-vdW and 0.29 (25%) in RPBE. In rev-vdW-DF2, all of them were too strong. RPBE's error is mostly that of NH₃ and two alkanes, which it binds too weakly or not at all. In rev-vdW-DF2, 7 differences between them of over 0.2 eV (0.61 on average) were 25% off, and 100% had the right sign. So rev-vdW-DF2 missed our pass mark (0.2 eV and 25%, with differences under 50% off and 85% right in sign). Trends between faces are barely tested. No measured case had a halogen, a precursor or a large ligand, or was on Mo or a compound.", "In all 26 whole reactions that were checked against tabulated enthalpies (of metal halides, carbonyls and RuO₄), all four methods put the way from the gaseous precursor to the film too far uphill, by a mean 1.6 to 1.9 eV a molecule (47% to 57% of the mean size). Their spread doesn't show this error, and how it's shared among the steps is unknown.", "A random 75 early fragments were searched again, about three times as hard and from another seed. In rev-vdW-DF2 that found a state over 0.1 eV lower (3% of a mean formation energy) in 6 of them, by at most 0.8 eV. The larger ones among them had had about 50 to 65 starts on PET-MAD, where later ones have 112."], "formation_energy_eV": {"reaction": "Zr(solid) + 2 CH4(g) → Zr(CH3)2* + H2(g)", "rev-vdW-DF2": 0.25, "r²SCAN+rVV10": 0.04, "optB88-vdW": 0.24, "RPBE": 0.77, "range": "0.73 eV, 225% of their mean size (0.21 eV without RPBE)", "signs": "agree"}, "in_rev-vdW-DF2": {"bonded": "Zr to 5 Al; C to 1 Al (×2)", "bonds_to_the_slab_Å": {"Zr1–Al(s)": [2.7, 2.8, 2.83, 2.87, 2.92], "C2–Al(s)": [2.26], "C6–Al(s)": [2.25]}, "own_bonds_Å": {"Zr1–C2": 2.33, "C2–H3": 1.11, "C2–H4": 1.1, "C2–H5": 1.12, "Zr1–C6": 2.33, "C6–H7": 1.11, "C6–H8": 1.1, "C6–H9": 1.12}, "bader_charge_e": -0.36, "bader_charges_e": {"Zr1": 1.06, "C2": -0.71, "H3": -0.01, "H4": 0.04, "H5": -0.02, "C6": -0.72, "H7": -0.01, "H8": 0.04, "H9": -0.03}, "work_function_eV": {"clean": 4.21, "with_it": 3.69}, "largest_move_of_a_slab_atom_Å": 0.4, "wavenumbers_cm-1": "102 103 115 147 178 206 215 285 295 339 378 498 524 542 556 1139 1145 1355 1358 1386 1388 2780 2795 2858 2869 2972 2972", "poses_and_their_eV_above_it_on_the_structures_mesh": [["Zr to 5 Al; C to 1 Al (×2)", 0.0], ["Zr to 4 Al and 1 Zr; C to 1 Al (×2)", 0.36]], "structure_Å": "Zr1 0.00 0.00 1.18; C2 -2.03 0.11 2.32; H3 -1.86 -0.93 2.67; H4 -3.10 0.30 2.50; H5 -1.51 0.83 2.99; C6 2.15 -0.18 2.08; H7 1.99 0.84 2.50; H8 3.22 -0.37 2.19; H9 1.66 -0.94 2.74; Al(s) 0.00 0.03 -1.52; Al(s) -2.56 0.49 0.16; Al(s) -0.51 2.55 0.05; Al(s) 0.51 -2.50 -0.23; Al(s) 2.51 -0.47 -0.12"}, "run_times": ["a search for a fragment's poses with the learned potential PET-MAD (93 atoms): 774 s on 16 vCPUs (AMD EPYC).", "relaxations with a learned potential, and not DFT (93 atoms): 26 s on one shared H100.", "rev-vdW-DF2 relaxation of a slab, 5 runs (84 to 93 atoms): 34 to 368 s each on 16 vCPUs (AMD EPYC, Intel Xeon).", "rev-vdW-DF2 single point on a slab, with a search for lower electronic states, 3 runs (84 to 93 atoms): 63 to 272 s each on 16 vCPUs (AMD EPYC, Intel Xeon).", "r²SCAN+rVV10 single point on a slab, with a search for lower electronic states, 2 runs (84 to 93 atoms): 99 to 176 s each on 16 vCPUs (AMD EPYC).", "optB88-vdW single point on a slab, with a search for lower electronic states, 2 runs (84 to 93 atoms): 42 to 56 s each on 16 vCPUs (AMD EPYC).", "RPBE single point on a slab, with a search for lower electronic states, 2 runs (84 to 93 atoms): 31 to 72 s each on 16 vCPUs (AMD EPYC, Intel Xeon).", "rev-vdW-DF2 force constants of an adsorbate by finite differences in the DFT code, 2 runs (93 atoms): 735 to 745 s each on 16 vCPUs (AMD EPYC, Intel Xeon)."]}